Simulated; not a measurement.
{"formula": "La3Ni3Cu", "space_group": "Cmcm", "property": "Bader charges", "method": {"name": "r²SCAN, with Bader's analysis of the density", "program": "our DFT code", "known_error": "In our tests on over 100 crystals, our DFT code's and VASP's mean charges of an element differed by 0.01 e in the median, and by about 0.3 e at most, in perchlorates, where our DFT code's match a calculation with all the electrons."}, "notes": ["Sites are numbered by element in the order of the structure's list, and are given only where an element's atoms differ by 0.05 e or more.", "A Bader charge is not an oxidation state: in a salt it's usually smaller, and in an alloy it also counts how the atoms share the space.", "Our own script averages the atoms' charges, and gives any maximum of the density on a bond between two like atoms of a non-metal or metalloid to those atoms.", "Electrons between the atoms, as in an electride, count as an atom's unless the density has a maximum there."], "values": {"mean_charges_e": {"La": 1.11, "Ni": -0.92, "Cu": -0.56}, "charges_of_unlike_sites_e": {"Ni1": -1.16, "Ni2": -0.8}, "mean_basin_volumes_Å3": {"La": 23.2, "Ni": 18.5, "Cu": 18.0}}, "structure": {"cell": {"a": 4.32, "b": 9.862, "c": 13.426}, "sites": [["La", "4c", 0, -0.003, 0.25], ["La", "8f", 0, 0.2798, 0.1029], ["Ni", "4c", 0, 0.6982, 0.25], ["Ni", "8f", 0, 0.4344, 0.5815], ["Cu", "4a", 0, 0, 0]], "relaxed_in": "r²SCAN", "starting_structure": "a calculated one from the Alexandria database"}, "ground_state": {"method": "r²SCAN", "program": "our DFT code", "energy_above_hull_meV_per_atom": 3, "magnetic_order": "none"}, "run_times": {"this_property": ["Our DFT code, r²SCAN single point with Bader charges (14 atoms, 324 k-points): 30 s on 16 vCPUs (AMD EPYC)."]}}